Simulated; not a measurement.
{"formula": "Hf6CoCu", "space_group": "I4/mmm", "property": "magnetic ground state among collinear orders", "method": {"name": "r²SCAN", "program": "dft", "known_error": "On metals of V to Ni other than oxides and halides in our tests, it told rightly whether a magnet has a net moment or is an antiferromagnet in 82 of 96, made strong magnets' net moments 14% too large on average, and gave moments to 13 of 22 that have no magnetic order. Its competing phases and elements may have used any of our builds. Put on one zero, their energies agreed within 0.13 meV per atom in nine of ten, but about one magnetic run in fifty ended in another state."}, "notes": ["The moments are spins alone, and a site's is that within a sphere whose radius is about 0.4 of its atom's shortest bond.", "A label such as Hf2 counts that element's sites, in the structure's order.", "The values with spin–orbit coupling rest on a further run, with no atom moved and the spins started along c. All the others leave it out.", "r²SCAN puts the magnetic metals Cr, Fe and Co too low in energy beside many of their compounds, so one that has been made can seem unstable, most of all where that element is among its competing phases.", "Plain r²SCAN's moments in the antiferromagnetic metals that we tested were about right where the measured ones are large, but 1 to 2 μB too high where those are about 2 μB or less. Plain r²SCAN also gives moments, small or large, to many metals that have no magnetic order."], "caution": "Some of these results are doubtful; see the notes after them.", "structure": {"cell": {"a": 4.476, "c": 15.344}, "sites": [["Hf", "4e", 0, 0, 0.2498], ["Hf", "8g", 0, 0.5, 0.1081], ["Co", "2a", 0, 0, 0], ["Cu", "2b", 0, 0, 0.5]], "relaxed_in": "r²SCAN", "starting_structure": "a calculated one from the Alexandria database"}, "values": {"magnetic_order": "antiferromagnetic", "kind_of_order_is_decided_in_this_method": true, "net_moment_μB_per_formula_unit": 0.0, "site_moments_μB": {"Hf2": [0.05, -0.05], "Co": [1.5, -1.5]}, "with_spin_orbit": {"sizes_of_spin_moments_μB": {"Co": 1.5}}, "without_it_on_the_same_k_points": {"sizes_of_spin_moments_μB": {"Co": 1.5}}, "list_of_orders": [{"order": "the ground state's order (spins opposed in none of the Co–Co pairs at 4.48 Å and all at 8.30 Å)", "energy_meV_per_magnetic_atom": -6.4}, {"order": "parallel spins", "energy_meV_per_magnetic_atom": 0}, {"order": "spins opposed in none of the Co–Co pairs at 4.48 Å and half at 8.30 Å", "energy_meV_per_magnetic_atom": 0.4}, {"order": "spins opposed in all of the Co–Co pairs at 4.48 Å and half at 8.30 Å", "energy_meV_per_magnetic_atom": 26}]}, "ground_state": {"method": "r²SCAN", "program": "dft", "energy_above_hull_meV_per_atom": 51}, "notes_on_the_results": {"notes": ["By their coarse meshes of k-points, the list's energies can be several meV off.", "Spins are parallel out to 6.33 Å, and opposed in all of the Co–Co pairs at 8.30 Å and in none at 8.95 Å. The spins form alternating (001) layers, 7.7 Å apart.", "This is the lowest state found from seven collinear starts. The list's distances and energies, per Co, are from rougher runs with fewer k-points, on the structure relaxed from parallel spins. With the full k-points, and relaxed only where that promised a gain, this state lies 6.3 meV per Co below parallel spins. Relaxing this order promised next to no gain, so its structure is the one to which the parallel start relaxed. The list leaves out further states, from +35 up."]}}